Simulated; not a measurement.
{"formula": "CdTe", "space_group": "P6_422", "property": "spin–orbit splittings at the band edges", "method": {"name": "r²SCAN with spin–orbit coupling", "program": "dft", "known_error": "In our tests on 11 semiconductors with no atom heavier than tellurium, r²SCAN's split-off energies were typically 5% under the measured ones (in Carrier and Wei, arXiv:cond-mat/0403409), while its gaps are usually too narrow, and its spin splittings have had only one test against measurement (Sakano et al., arXiv:1205.3005)."}, "notes": ["The bands, and so the gap, were made self-consistent with spin–orbit coupling, with no atom moved.", "Coordinates of k are in the reciprocal axes of the conventional cell.", "The remaining notes are on the crystal's structure and ground state.", "A real form can lie above another if it is made at high pressure or temperature. DFT can also misrank two forms, as r²SCAN puts rutile above anatase, and hcp Co above bcc.", "Without spin–orbit coupling, a narrow gap in r²SCAN+rVV10 of a compound of Sb, Te, Hg or Tl can be too wide as well as too narrow."], "structure": {"cell": {"a": 4.526, "c": 10.426}, "sites": [["Cd", "3c", 0.5, 0, 0], ["Te", "3d", 0.5, 0, 0.5]], "relaxed_in": "r²SCAN+rVV10", "starting_structure": "a calculated one from the Materials Project"}, "values": {"r²SCAN_gap_without_the_coupling_eV": 0.66, "r²SCAN_gap_with_the_coupling_eV": 0.57, "valence_top_at": "near k = (0.01, 0.01, 0.5)", "conduction_bottom_at": "Γ", "valence_spin_splitting_meV": 25, "valence_spin_splitting_coefficient_α_eV_Å": 0.59, "conduction_spin_splitting_meV": 0, "conduction_spin_splitting_coefficient_α_eV_Å": 0.11}, "measured": ["Measured on CdTe (zincblende, F-43m): band gap 1.43 eV (298 K).", "Measured on CdTe (zinc blende, F-43m): band gap 1.5 eV."], "ground_state": {"method": "r²SCAN+rVV10", "program": "dft", "energy_above_hull_meV_per_atom": 72, "magnetic_order": "none"}, "notes_on_the_results": {"notes": ["Without the coupling, neither edge is a threefold level that lies clear of the other bands, so no split-off energy is given.", "Spins at the valence edge: the band's two branches lie 25 meV apart. The edge lies 0.022 Å⁻¹ from A, where time reversal makes them meet, and 6.2 meV higher than the band there. Near A they part by 2αk, with a linear coefficient α of 0.59 eV Å across [0 0 1] and 0.10 along it. The spins point towards the point or away from it, in a radial pattern, one way where k lies along [0 0 1] and the other way where it lies across that. Their component along any one axis makes up at most 49% of their squared length, with each direction of k weighted by its splitting squared.", "Spins at the conduction edge: the band's two branches lie within 1 meV of each other. Near Γ they part by 2αk, with a linear coefficient α of 0.11 eV Å along [0 0 1] and 0.05 across it. The spins point towards the point or away from it, in a radial pattern, one way where k lies along [0 0 1] and the other way where it lies across that. Their component along any one axis makes up at most 71% of their squared length, with each direction of k weighted by its splitting squared.", "The remaining notes are on the crystal's structure and ground state.", "The crystal's relaxation began in space group P3_121 with 6 atoms in the primitive cell, and ended within 0.03 Å of the higher symmetry of space group P6_422.", "The crystal lies 72 meV per atom above another structure of this formula, a measured one (COD 9008840) in space group F-43m."]}, "run_times": {"this_property": ["r²SCAN single point, 2 runs (6 atoms): 6 s (75 k-points) and 12 s (243 k-points) on 4 vCPUs (AMD EPYC).", "r²SCAN single point with band energies, 2 runs (6 atoms, 144 k-points): 12 s (bands at 6 k-points) and 13 s (bands at 70 k-points) on 4 vCPUs (AMD EPYC).", "r²SCAN+SOC single point with band energies (6 atoms, 72 k-points, with a search for the band edges): 78 s on 16 vCPUs (AMD EPYC).", "Together these used 24 vCPU-minutes."]}}